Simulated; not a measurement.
{"formula": "ScCoB4", "space_group": "Pbam", "property": "orbital make-up of the electronic states", "method": {"name": "r²SCAN, with Löwdin's projections of the states", "program": "our DFT code", "known_error": "In our tests on 61 crystals, our DFT code and VASP agreed within 0.05 eV on a centre and 1 point on a share nine times in ten, but another choice of orbitals often changes a share by 10 to 60% of itself, and typically moves a centre by 0.1 eV, or by 0.3 for an early metal's d and 0.7 for a metal's p."}, "notes": ["Our DFT code projects the states on free atoms' orbitals, made orthogonal by Löwdin's method, and our own script averages over energy, so counts and shares are approximate.", "A shell's centre is the mean energy of the middle 80% of its filled states, over all its element's atoms, and its marks are the means around their 10% and 90% points. Its count includes its share of the bonds, so a formally empty shell has one too.", "Energies are from the Fermi level, and states are counted down to −12 eV, or −17 for Sc 3d and B 2p. A shell may have gaps between its marks, so its centre is a mean and needn't be a level. Weight in a distant band can pull a mark far out, and the centre too.", "Densities of states are of both spins, and are converged to about 5%, except beside narrow peaks and in dips. Those at the Fermi level are averaged over about 0.1 eV, so beside a steep edge they take in its tail.", "The rest of the states lies in shells that aren't named, such as most elements' outer s, or in no orbital, as between the atoms. Most metals' empty p shells aren't projected on, so their neighbours' counts and shares take in part of that weight.", "The d shell of Sc is wide enough to take in part of the neighbours' states, so its weight in the filled states and at the Fermi level can be too high."], "values": {"filled_shells": {"Sc 3d": {"electrons_per_atom": 1.8, "centre_eV": -3.78, "lower_mark_eV": -9.1, "upper_mark_eV": -0.7}, "Co 3d": {"electrons_per_atom": 7.7, "centre_eV": -2.61, "lower_mark_eV": -5.3, "upper_mark_eV": -0.8}, "B 2p": {"electrons_per_atom": 2.6, "centre_eV": -5.14, "lower_mark_eV": -10.2, "upper_mark_eV": -1.9}}, "states_at_the_fermi_level_per_eV_per_atom": 0.31, "mean_states_per_eV_per_atom_in_ranges_from_the_fermi_level": {"−1.5 to 0 eV": 0.31, "−0.3 to 0 eV": 0.3, "0 to 0.3 eV": 0.3, "0 to 1.5 eV": 0.3}, "shares_at_the_fermi_level_percent": {"Co 3d": 47, "B 2p": 29, "Sc 3d": 20, "the rest": 3}, "states_at_the_fermi_level_per_eV_per_atom_of_its_element": {"Sc 3d": 0.37, "Co 3d": 0.88, "B 2p": 0.14}}, "structure": {"cell": {"a": 5.757, "b": 11.142, "c": 3.204}, "sites": [["Sc", "4g", 0.13, 0.1497, 0], ["Co", "4g", 0.1363, 0.41, 0], ["B", "4h", 0.0215, 0.6936, 0.5], ["B", "4h", 0.1133, 0.5477, 0.5], ["B", "4h", 0.1353, 0.9684, 0.5], ["B", "4h", 0.2115, 0.814, 0.5]], "relaxed_in": "r²SCAN", "starting_structure": "a calculated one from the Materials Project"}, "ground_state": {"method": "r²SCAN", "program": "our DFT code", "energy_above_hull_meV_per_atom": 0, "magnetic_order": "none"}, "notes_on_the_results": {"notes": ["Within 1.5 eV of the Fermi level the density of states, per eV and atom and averaged over about 0.1 eV, is highest (0.47) at −1.25 eV. Within 1.5 eV of the Fermi level it is lowest (0.19) at −0.65 eV."]}, "run_times": {"this_property": ["Our DFT code, r²SCAN single point with density of states (24 atoms, 264 k-points, 1,440-point k-mesh for the density of states): 61 s on 16 vCPUs (Intel Xeon)."]}}